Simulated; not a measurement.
{"formula": "Y3Co2Al5", "space_group": "P4/mbm", "property": "plasma frequency and Fermi velocity", "method": {"name": "r²SCAN", "program": "The DFT code and BoltzTraP2 26.3.1", "known_error": "In our tests on 28 metals, its plasma frequencies missed the measured ones by 13% in the median and were mostly too high, most of all in the magnets Fe and FeSn, at 1.7 and 2.6 times the measured."}, "notes": ["BoltzTraP2 interpolated the bands from 256 irreducible k-points. The sums over the Fermi surface are at 300 K, without spin–orbit coupling. The plasma frequency is Drude's, unscreened. All electrons are taken to have one mean free path λ, which isn't calculated. Correlations that make electrons heavier are left out.", "These are the figures of the magnetic order that is given, and can change much with that order.", "The remaining notes are on the crystal's structure and ground state.", "r²SCAN puts the magnetic metals Cr, Fe and Co too low in energy beside many of their compounds, so one that has been made can seem unstable, most of all where that element is among its competing phases.", "r²SCAN can give a metal moments that are too large, or that the real one lacks, and can choose the wrong order."], "structure": {"cell": {"a": 9.589, "c": 4.039}, "sites": [["Y", "2a", 0, 0, 0], ["Y", "4g", 0.1767, 0.6767, 0], ["Co", "4g", 0.3842, 0.8842, 0], ["Al", "2c", 0, 0.5, 0.5], ["Al", "8j", 0.0684, 0.2313, 0.5]], "relaxed_in": "r²SCAN", "starting_structure": "a guess, made by putting other elements into another crystal's structure, and relaxing or resizing it with learned potentials"}, "values": {"plasma_frequency_eV": 1.77, "rms_fermi_velocity_1e5_m_per_s": 1.86, "resistivity_times_mean_free_path_1e-16_ohm_m2": 33.6, "lowest_plasma_frequency_eV": 1.39, "highest_plasma_frequency_eV": 2.35, "resistivity_times_mean_free_path_along_best_axis_1e-16_ohm_m2": 22.0, "resistivity_times_mean_free_path_along_worst_axis_1e-16_ohm_m2": 45.6}, "ground_state": {"method": "r²SCAN", "program": "dft", "energy_above_hull_meV_per_atom": 11, "magnetic_order": "antiferromagnetic"}, "notes_on_the_results": {"notes": ["The plasma frequency is 1.39 eV in the ab plane and 2.35 along c, with a root mean square of 1.77. On their own k-mesh, these sums have 0.64 states per eV and atom at the Fermi level.", "The resistivity times λ is 45.6 × 10⁻¹⁶ Ω m² in the ab plane and 22.0 along c, with a harmonic mean of 33.6."]}, "run_times": {"this_property": ["r²SCAN single point with band energies, 5 runs (20 atoms, 252 k-points, spin-polarised): from 41 s (bands at 46 k-points) to 69 s (bands at 320 k-points) on 16 vCPUs (AMD EPYC), summing to 4.5 min.", "BoltzTraP2, band interpolation and Boltzmann transport, 3 runs (20 atoms, 18 bands): from 3 s (46 irreducible k-points) to 4 s (256 irreducible k-points) on 4 vCPUs (AMD EPYC), summing to 11 s.", "Together these used 73 vCPU-minutes."]}}